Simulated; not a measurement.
{"formula": "FeGa3", "space_group": "P4_2/mnm", "property": "point defect", "of": {"defect": "C on Ga's site", "site": ["Ga", "4c", 0, 0.5, 0]}, "method": {"name": "r²SCAN supercell at one k-point, searched from several starting structures in PBEsol, corrected for its size, and set against HSE06's band edges", "program": "VASP 6.6.1, with our DFT code for the band edges and the permittivity, and pydefect 0.10.1 for the correction", "known_error": "Twenty donors' levels were 0.15 eV from measured ones on average, but the seven deeper than 0.1 eV were 0.4 off and the worst 1.4; formation energies were 0.5 eV off for Schottky and Frenkel pairs, nearly all in halides, and a like calculation of neutral oxygen vacancies was 0.8 eV off."}, "notes": ["Charges from +1 to −1 were calculated, in a supercell of 64 atoms whose images lie 10.9 Å apart. There, at one mean-value k-point, away from Γ, VASP relaxed nine defect structures with PBEsol, and then, with r²SCAN, the best at each charge that the defect held. A relaxation stops, often at its first step in the second functional, once it is predicted to gain under 4 meV more in the first or 8 meV in the second, and that gain is counted. One that runs out of steps may have up to 50 meV left. The size correction (after Kumagai and Oba) uses a static permittivity of 37 to 44 by axis. Of two sites it is on the one that is lowest at a charge of +1, by 0.83 eV in PBEsol. Its other charges were started only there, and on another site its levels may differ.", "This method can miss carriers that trap themselves on low-spin Co in its oxides, so it may miss one on Fe here, and a shallow level may in truth be deep.", "The remaining notes are on the crystal's structure and ground state.", "In an intermetallic compound, boride, carbide or silicide of a transition metal, the gap in r²SCAN can be too wide as well as too narrow."], "structure": {"cell": {"a": 6.185, "c": 6.495}, "sites": [["Fe", "4f", 0.157, 0.157, 0], ["Ga", "4c", 0, 0.5, 0], ["Ga", "8j", 0.3447, 0.3447, 0.2637]], "relaxed_in": "r²SCAN", "starting_structure": "a measured one from the Crystallography Open Database"}, "values": {"host_band_gap_eV": 0.97, "stable_charges": [1, 0], "further_charges_may_be_stable": true, "transition_levels": [{"charges": "+1/0", "above_valence_band_eV": 0.96, "below_conduction_band_eV": 0.01, "kind": "shallow donor"}], "formation_energy_with_fermi_level_at_valence_band_top_eV": {"+1": 2.09, "0": 3.05}, "formation_energy_with_fermi_level_in_mid_gap_eV": 2.58, "growth_for_these_energies": {"favours_the_defect": "most", "chemical_potentials_from_elements_at_0_K_eV": {"C": 0.0, "Ga": -0.09}, "in_equilibrium_with": ["elemental C", "solid Fe₃Ga₄ from the Materials Project"]}}, "ground_state": {"method": "r²SCAN", "program": "our DFT code", "energy_above_hull_meV_per_atom": 0, "magnetic_order": "none"}, "notes_on_the_results": {"notes": ["Aligned by the mean electrostatic potential, HSE06's valence-band top lies 0.24 eV below r²SCAN's, and its conduction-band bottom 0.12 eV above r²SCAN's, whose gap is 0.61 eV with the supercell's settings. Unless it is said below, a deep level stays put while those edges move, so its depth changes by that edge's shift.", "The level (+1/0) is shallow: no deeper state of its electron was found by a search that began in PBEsol, and a hydrogen-like model with a calculated band mass of 1 free-electron masses binds it by under 0.01 eV.", "At a charge of +1, it has 2 Fe at 1.84 Å and 4 Ga at 2.73 Å, where Ga had 2 Fe at 2.33 Å and 4 Ga at 2.80 Å.", "A DX centre isn't ruled out, since the search has missed that deep state of charge −1 in other such donors. Only the nearest neighbours are listed, so longer bonds may be left out. HSE06 may make the gap of a non-magnetic compound of Fe far too wide, as it does pyrite's by over 1 eV, so levels may lie nearer one edge or both than is given. The edges' error also passes into the formation energies of charged states, and of those with a shallow or localised carrier."]}, "run_times": {"this_property": ["Our DFT code, r²SCAN single point (16 atoms, 36 k-points): 9 s on 4 vCPUs (AMD EPYC).", "Our DFT code, HSE06 single point with band energies (16 atoms, 54 k-points, bands at 3 k-points): 88 s on 16 vCPUs (AMD EPYC).", "Our DFT code, r²SCAN single point with band energies (16 atoms, 5×5×5 k-mesh, bands at 4 k-points): 9 s on 4 vCPUs (AMD EPYC).", "Our DFT code, r²SCAN DFPT Γ-point phonons, permittivity and Born charges with their ground state (16 atoms, 5×5×5 k-mesh, 5×5×5 k-mesh for the density and further k-points of its own for the field's response): 75 s on 16 vCPUs (AMD EPYC).", "pydefect, finite-size charge corrections, 8 runs: 2 s each on 4 vCPUs (Intel Xeon), summing to 16 s.", "Its runs, timed or not, include those on the perfect crystal, and any on an element, but not those behind its hull of competing phases."]}}